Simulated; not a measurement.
{"formula": "Zr2FeNiSb2", "space_group": "R3m", "property": "Mössbauer parameters", "of": {"nucleus": "121Sb"}, "method": {"name": "r²SCAN", "program": "dft", "known_error": "In our tests its isomer shifts missed 16 measured ones by 0.5 mm/s on average, and its quadrupole couplings missed 83 measured ones of various elements, three of them Sb's, by 10% in the median."}, "notes": ["The parameters are for atoms at rest. Velocities are for the γ ray of 37.13 keV. The coupling is eQVzz, for the ground level's tabulated quadrupole moment Q of −543 mb (Stone, IAEA, INDC(NDS)-0833, 2021). A site's number counts its element's sites in the structure's order.", "The isomer shift is against InSb, from the density at the nucleus by a straight line that is fitted to the measured shifts of 16 sites. In our tests that line put InSb itself at +0.47 mm/s, and not at zero. How well it ranks similar crystals hasn't been tested.", "Spin–orbit coupling is left out, which can move the gradients at and beside Sb. In our tests it moved some heavy elements' by next to nothing, and Bi's in Bi₂Se₃ by over half."], "caution": "The crystal's structure or ground state is in some doubt; see the notes after the results.", "values": {"sites": {"Sb1": {"isomer_shift_mm_per_s": 2.6, "quadrupole_coupling_mm_per_s": 2.42, "Vzz_1e21_V_per_m2": -5.52, "asymmetry": 0, "Vzz_axis": "along c (towards a neighbouring Fe)"}, "Sb2": {"isomer_shift_mm_per_s": 2.91, "quadrupole_coupling_mm_per_s": -3.11, "Vzz_1e21_V_per_m2": 7.09, "asymmetry": 0, "Vzz_axis": "along c (towards a neighbouring Ni)"}}, "mean_isomer_shift_mm_per_s": 2.75}, "structure": {"cell": {"a": 4.32, "c": 20.992}, "sites": [["Zr", "3a", 0, 0, 0], ["Zr", "3a", 0, 0, 0.4947], ["Fe", "3a", 0, 0, 0.1198], ["Ni", "3a", 0, 0, 0.6233], ["Sb", "3a", 0, 0, 0.2454], ["Sb", "3a", 0, 0, 0.7497]], "relaxed_in": "r²SCAN", "starting_structure": "a calculated one, made by putting other elements into a structure from the Materials Project or the Crystallography Open Database and relaxing it with the learned potential PET-OMat"}, "ground_state": {"method": "r²SCAN", "program": "dft", "energy_above_hull_meV_per_atom": 0, "magnetic_order": "none"}, "notes_on_the_results": {"notes": ["By Löwdin's projections, Sb1's valence shell holds 1.52 s and 3.83 p electrons, of which the p orbital along the axis of Vzz holds 1.29 electrons, and the two across it 1.27 each on average; Sb2's valence shell holds 1.47 s and 3.71 p electrons, of which the p orbital along the axis of Vzz holds 1.23 electrons, and the two across it 1.24 each on average. These counts move charge from anions to cations, so they compare only between sites with like neighbours, and to about 0.03 electron. In our tests an imbalance of under 0.2 electron followed the gradient poorly. In a few test crystals an s electron was worth about −19 mm/s of shift, and a p electron +1.", "The remaining notes are on the crystal's structure and ground state.", "Without spin–orbit coupling, a narrow gap in r²SCAN of a compound of Sb, Te, Hg or Tl can be too wide as well as too narrow."]}, "run_times": {"this_property": ["r²SCAN single point with electric field gradients (6 atoms, 392 k-points): 13 s on 4 vCPUs (AMD EPYC).", "r²SCAN single point (6 atoms, 392 k-points): 19 s on 4 vCPUs (AMD EPYC).", "Together these used 2.1 vCPU-minutes."]}}